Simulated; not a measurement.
{"fragment": "SiF2CH3", "formula": "SiCH3F2", "face": "CoSi₂(111)", "about": "Part of a network of reactions for the thermal atomic layer deposition of CoSi2 on itself. The slab was cut from the crystal at rev-vdW-DF2's lattice (a = 5.349 Å), and is 10.7 Å thick, with its lowest 50% of atoms held and Si outermost. In rev-vdW-DF2 it had the lowest surface energy of 18 endings of 9 low-index faces that aren't polar, each in its smallest cell, at chemical potentials midway between those of the film's equilibria with its two neighbouring solids. In rev-vdW-DF2's tests of this slab with Cl, CO and an adatom, a finer k-mesh than the energies' moved an energy of adsorption by up to 0.02 eV (1.6%), a wider cell (where the site was the same) by 0.01 eV (1.2%), and more held layers by 0.09 eV (7.5%), where the percentages are of those energies' mean size.", "method": "Plane-wave PAW DFT. rev-vdW-DF2 made the structures and vibrations, from starts that learned potentials proposed, and r²SCAN+rVV10, optB88-vdW and RPBE are single points on those structures. optB88-vdW is close kin to rev-vdW-DF2, so their agreement shows little, and RPBE has no dispersion, so it binds large fragments too weakly. A star marks what is adsorbed. Each fragment is alone in its cell on a clean face, where a film that grows is crowded and rough. Energies are electronic, with no zero-point energy unless they say so. The slab is Co36Si72, with its lowest 54 atoms held, in a cell of 1.12 nm² by 27.5 Å, with a dipole correction. Its k-mesh is 2×2 shifted for structures and 3×3 shifted for energies, which are extrapolated from a Gaussian smearing of 0.2 eV. Each energy had a search for lower electronic states. rev-vdW-DF2's also tested for a magnet, and the other methods have spin only where it found one. Free molecules and solids were relaxed in rev-vdW-DF2 too, in cells and meshes of their own, and each method has one cutoff for them and the slab. Atoms count as bonded within 1.22 times the sum of their covalent radii plus 0.1 Å, and hollows of different stacking aren't told apart. Wavenumbers are with the slab held still, so by the reduced mass the stretch of a bond to one of its atoms is too low, by up to about half where that atom is much the lighter.", "search": "The learned potential PET-MAD relaxed 112 starts, which were made by docking it at random sites. It then tried 64 changes to the lowest. Another learned potential relaxed 144 more starts. DFT relaxed 4 of the proposed structures.", "known_errors": ["Against 9 binding energies of H, O and small molecules on Ru, Rh and Ir, derived from measurements, the mean absolute error was 0.33 eV (29% of the mean size) in rev-vdW-DF2, 0.49 (43%) in r²SCAN+rVV10, 0.33 (29%) in optB88-vdW and 0.29 (25%) in RPBE. In rev-vdW-DF2, all of them were too strong. RPBE's error is mostly that of NH₃ and two alkanes, which it binds too weakly or not at all. In rev-vdW-DF2, 7 differences between them of over 0.2 eV (0.61 on average) were 25% off, and 100% had the right sign. So rev-vdW-DF2 missed our pass mark (0.2 eV and 25%, with differences under 50% off and 85% right in sign). Trends between faces are barely tested. No measured case had a halogen, a precursor or a large ligand, or was on Mo or a compound.", "A random 75 early fragments were searched again, about three times as hard and from another seed. In rev-vdW-DF2 that found a state over 0.1 eV lower (3% of a mean formation energy) in 6 of them, by at most 0.8 eV. The larger ones among them had had about 50 to 65 starts on PET-MAD, where later ones have 112."], "first_starts_that_became_something_else_on_PET-MAD": {"SiFCH3* + F*": 2, "CH3* + SiF2*": 1}, "formation_energy_eV": {"reaction": "CH4(g) + SiH4(g) + 2 HF(g) → SiF2CH3* + 3.5 H2(g)", "rev-vdW-DF2": -3.2, "r²SCAN+rVV10": -3.49, "optB88-vdW": -3.29, "RPBE": -2.24, "range": "1.25 eV, 41% of their mean size (0.29 eV without RPBE)", "signs": "agree"}, "in_rev-vdW-DF2": {"bonded": "Si to 1 Co", "bonds_to_the_slab_Å": {"Si5–Co(s)": [2.35]}, "own_bonds_Å": {"C1–H2": 1.1, "C1–H3": 1.1, "C1–H4": 1.1, "C1–Si5": 1.87, "Si5–F6": 1.63, "Si5–F7": 1.63}, "bader_charge_e": -0.04, "bader_charges_e": {"C1": -0.72, "H2": 0.02, "H3": 0.03, "H4": 0.02, "Si5": 2.35, "F6": -0.87, "F7": -0.87}, "work_function_eV": {"clean": 5.15, "with_it": 5.34}, "d_band_centre_of_the_bonded_atoms_when_clean_eV": -1.26, "largest_move_of_a_slab_atom_Å": 0.24, "wavenumbers_cm-1": "32 56 61 110 157 169 172 237 287 349 667 745 753 786 824 1238 1390 1398 2941 3021 3028", "poses_and_their_eV_above_it_on_the_structures_mesh": [["Si to 1 Co", 0.0], ["Si to 1 Si", 0.31]], "structure_Å": "C1 0.00 0.00 2.92; H2 -0.01 1.09 2.78; H3 0.21 -0.22 3.98; H4 -1.00 -0.39 2.67; Si5 1.34 -0.82 1.91; F6 2.73 -0.17 2.48; F7 1.41 -2.34 2.48; Co(s) 1.33 -0.82 -0.44"}, "run_times": ["a search for a fragment's poses with the learned potential PET-MAD (115 atoms): 861 s on 16 vCPUs (Intel Xeon).", "relaxations with a learned potential, and not DFT (115 atoms): 22 s on one shared H100.", "rev-vdW-DF2 relaxation of a slab, 5 runs (108 to 115 atoms): 32 to 341 s each on 16 vCPUs (AMD EPYC, Intel Xeon).", "rev-vdW-DF2 single point on a slab, with a search for lower electronic states, 3 runs (108 to 115 atoms): 19 to 547 s each on 16 vCPUs (AMD EPYC).", "r²SCAN+rVV10 single point on a slab, with a search for lower electronic states, 2 runs (108 to 115 atoms): 115 to 233 s each on 16 vCPUs (AMD EPYC, Intel Xeon).", "optB88-vdW single point on a slab, with a search for lower electronic states, 2 runs (108 to 115 atoms): 45 to 157 s each on 16 vCPUs (AMD EPYC, Intel Xeon).", "RPBE single point on a slab, with a search for lower electronic states, 2 runs (108 to 115 atoms): 34 to 73 s each on 16 vCPUs (AMD EPYC).", "rev-vdW-DF2 force constants of an adsorbate by finite differences in the DFT code, 2 runs (115 atoms): 413 to 643 s each on 16 vCPUs (AMD EPYC, Intel Xeon)."]}